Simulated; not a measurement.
{"formula": "Y3ScO6", "space_group": "Ia-3", "property": "point defect", "of": {"defect": "Y vacancy"}, "method": {"name": "r²SCAN supercell at one k-point, searched from several starting structures in PBEsol, corrected for its size, and set against HSE06's band edges", "program": "VASP 6.6.1, with our DFT code for the band edges and the permittivity, and pydefect 0.10.1 for the correction", "known_error": "This sort of defect wasn't checked systematically, but donors' levels deeper than 0.1 eV were 0.4 eV from measured ones on average, and anion vacancies' 0.6 eV, and localised holes were up to 0.8 eV too deep; formation energies were 0.5 eV off for Schottky and Frenkel pairs, nearly all in halides, and a like calculation of neutral oxygen vacancies was 0.8 eV off."}, "notes": ["At a charge of −1 or above, the vacancy's holes can bond the anions around it in many ways. So further starting structures brought those anions together, or moved one towards the empty site. The most promising new structures, if any, were also relaxed in r²SCAN, and count where it finds them clearly lower. A still lower one isn't ruled out.", "The remaining notes are on the crystal's structure and ground state.", "The gap in r²SCAN is typically 20 to 30% too narrow, by our tests."], "caution": "Some of these results are doubtful; see the notes after them.", "structure": {"cell": {"a": 10.421}, "sites": [["Y", "24d", 0.2856, 0, 0.25], ["Sc", "8a", 0, 0, 0], ["O", "48e", 0.0921, 0.1357, 0.6277]], "relaxed_in": "r²SCAN", "starting_structure": "an ordered model of a disordered alloy, made by putting other elements into a structure from the Materials Project or the Crystallography Open Database and relaxing it with the learned potential PET-OMat"}, "values": {"host_band_gap_eV": 5.37, "stable_charges": null, "transition_levels": [{"charges": "-1/-2", "above_valence_band_eV": null, "below_conduction_band_eV": null}, {"charges": "-2/-3", "above_valence_band_eV": 1.97, "below_conduction_band_eV": 3.4, "kind": "hole localised at the defect"}], "formation_energy_with_fermi_level_at_valence_band_top_eV": {"+3": 3.11, "+1": 4.63, "0": 5.75, "-1": null, "-2": 8.88, "-3": 10.85}, "formation_energy_with_fermi_level_in_mid_gap_eV": 2.8, "growth_for_these_energies": {"favours_the_defect": "most", "chemical_potentials_from_elements_at_0_K_eV": {"Y": -8.03}, "in_equilibrium_with": ["the phases into which the crystal would decompose, in its place", "O₂ gas at 1000 K and 1 bar", "solid Y₂O₃ from the Materials Project"]}, "opposite_growth": {"chemical_potentials_from_elements_at_0_K_eV": {"Y": -0.04}, "in_equilibrium_with": ["the phases into which the crystal would decompose, in its place", "elemental Sc", "solid Sc₂O₃ from the Materials Project", "solid Y₂O₃ from the Materials Project"], "adds_to_formation_energy_eV": 7.99}, "unpaired_electrons": {"-2": 1, "-3": 0}, "capture_of_a_carrier": {"charge_before": -2, "captures": "electron", "zero_phonon_line_eV": 3.4, "relaxation_energy_eV": 1.19, "mean_phonon_energy_meV": 50, "huang_rhys_factor": 23.7, "classical_barrier_to_nonradiative_capture_eV": 1.03, "emission_peak_if_radiative_eV": 2.21, "emission_width_at_300_K_eV": 0.67}}, "ground_state": {"method": "r²SCAN", "program": "our DFT code", "energy_above_hull_meV_per_atom": 29, "magnetic_order": "none"}, "notes_on_the_results": {"notes": ["Charges from +3 to −3 were calculated, in a supercell of 80 atoms whose images lie 10.4 Å apart. There, at one mean-value k-point, away from Γ, VASP relaxed 59 defect structures with PBEsol, and then, with r²SCAN, the best at each charge that the defect held. A relaxation stops, often at its first step in the second functional, once it is predicted to gain under 4 meV more in the first or 8 meV in the second, and that gain is counted. One that runs out of steps may have up to 50 meV left. The size correction (after Kumagai and Oba) uses a static permittivity of 14.5.", "Aligned by the mean electrostatic potential, HSE06's valence-band top lies 0.73 eV below r²SCAN's, and its conduction-band bottom 0.30 eV above r²SCAN's, whose gap is 4.34 eV with the supercell's settings. Unless it is said below, a deep level stays put while those edges move, so its depth changes by that edge's shift.", "The level (−1/−2) isn't given: a further hole may well be held like the one before it, but this method can't show how deeply. At the level (−2/−3) the hole is localised on a single O (one with 1 Sc and 2 Y neighbours). Its energy is taken from the orbital that it empties, in the distorted cell with that orbital filled, since r²SCAN would spread it out, and moves with the valence-band top from r²SCAN to HSE06.", "At a charge of −3, its 6 nearest O (at first 2.25 to 2.29 Å away) move about 0.25 Å outwards. At a charge of 0, with one unpaired electron and 89% of the atoms' spin on two O, its 6 nearest O (at first 2.25 to 2.29 Å away) move by up to 0.3 Å outwards and 0.3 Å inwards, and two O have formed a bond of 1.36 Å. At a charge of +1, with two unpaired electrons and 85% of the atoms' spin on six O, its 6 nearest O (at first 2.25 to 2.29 Å away) move by up to 0.3 Å outwards and 0.3 Å inwards, and two O have formed a bond of 1.37 Å. At a charge of +3, with two unpaired electrons and 74% of the atoms' spin on four O, one O atom nearby moves 1.0 Å towards the site, and then has 1 O at 1.43 Å, while 3 other O atoms move 0.5 to 0.9 Å, and 4 atoms have between them formed 2 O–O bonds of 1.36 to 1.43 Å. At a charge of −2 the defect has the localised hole. 77% of its orbital is on one O. The O's bond to Sc, of 2.05 Å, lengthens by 0.18 Å, and its 2 bonds to Y, of 2.16 to 2.19 Å, lengthen by between 0.11 and 0.15 Å.", "These energies put the crystal 24 meV per atom above its competing phases of other formulas, which is within the functional's error, so it is taken as level with them, which narrows the chemical potentials' range or fixes them.", "At a charge of −2 the defect can capture an electron from the conduction-band bottom, which frees 3.40 eV. The atoms then move, by 2.3 amu^½ Å in mass-weighted distance, and give 1.19 eV to phonons, so the emission peaks at 2.21 eV. Of that relaxation, 0.39 eV is the correction for the cell's size, mostly for the ions' polarisation beyond it. The motion and its forces are only those within the cell. By the forces that set off that motion, the phonons' mean energy is 50 meV, and so the Huang–Rhys factor is 24. That makes the band 0.58 eV wide at half its height in the cold, and 0.67 eV at 300 K. The two states' parabolas cross 1.0 eV up, which is the classical barrier to capture without light. Any error in HSE06's gap passes into these energies. Stiff modes rule the phonons' mean energy, so the Huang–Rhys factor is a lower bound. In our tests in GaN, this method's emission peaks were 0.15 to 0.9 eV too low.", "These further numbers aren't settled. States at a charge of +2 and −1 aren't counted, since this method can't put a further, loosely held hole on the same footing as the trapped first one. If they are counted, then by r²SCAN's own states, at +3, +2, +1, 0, −1, −2 and −3, without the trapped one, (+3/+2) lies 0.67 eV above the valence-band top, (+2/+1) lies 0.85 eV above the valence-band top, the metastable (−1/−2) lies 1.47 eV above the valence-band top and (0/−3) lies 1.70 eV above the valence-band top.", "With the Fermi level at the conduction-band bottom, Sc on Y's site and a distant vacancy of Sc together cost 0.6 eV less, so there this vacancy may turn into such a pair. By this method a hole also traps itself in the perfect crystal, by 0.50 eV, so no more than the rest of its depth binds it to the defect. Whether a charge more positive than −1 is stable isn't known, since that turns on an energy that this method can't give.", "These numbers aren't settled, and are only for information. The charges that came out stable are +3, +1, 0, −2 and −3. With the Fermi level at the valence-band top, the formation energy came out at 8.63 eV or less at a charge of −1. A bound isn't a run's energy, but that of the next charge with a weakly bound carrier added. Counted from the valence-band top, the runs put the level (+3/+1) at 0.76 eV, the level (+1/0) at 1.12 eV and the level (0/−2) at 1.56 eV.", "O₂ is taken as no richer than at 1000 K and 1 bar, and all else is at 0 K. With the Fermi level less than 1.75 eV below the conduction-band bottom its energy is below zero, so it would form until it had pushed the Fermi level back.", "The size correction reaches 1.6 eV, so the energy at a charge of −3 is less sure. Each charge's spin was chosen at a k-point that splits degenerate levels, and in PBEsol unless another came close there, so a higher one may be the true one. Only the nearest neighbours are listed, so longer bonds may be left out. HSE06 often makes so wide a gap too narrow, by a few tenths of an eV or, in the widest, by over 2 eV, so levels may lie further from one edge or both than is given, and one just inside the true gap may be missed. The edges' error also passes into the formation energies of charged states, and of those with a shallow or localised carrier.", "The remaining notes are on the crystal's structure and ground state.", "The crystal lies 29 meV per atom above another structure of this formula, one built by analogy with a form of Ho₃ScO₆, in space group R-3."]}, "run_times": {"this_property": ["Our DFT code, r²SCAN single point (40 atoms, 3×3×3 k-mesh): 14 s on 4 vCPUs (Intel Xeon).", "Our DFT code, HSE06 single point with band energies (40 atoms, 2×2×2 k-mesh, bands at 1 k-point): 62 s on 16 vCPUs (AMD EPYC).", "Our DFT code, r²SCAN single point with band energies (40 atoms, 32 k-points, bands at 4 k-points): 19 s on 4 vCPUs (Intel Xeon).", "Our DFT code, r²SCAN DFPT Γ-point phonons, permittivity and Born charges with their ground state (40 atoms, 3×3×3 k-mesh, further k-points of its own for the field's response): 97 s on 16 vCPUs (AMD EPYC).", "pydefect, finite-size charge corrections, 73 runs: 2 to 6 s each on 4 vCPUs, summing to 3.2 min.", "Its runs, timed or not, include those on the perfect crystal, and any on an element, but not those behind its hull of competing phases."]}}